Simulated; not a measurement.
{"formula": "CsPuGeS4", "space_group": "P-1", "property": "effective masses", "method": {"name": "r²SCAN+rVV10 without spin–orbit coupling or phonons, as the bare bands' conductivity masses, averaged over each edge's carriers at 300 K", "program": "The DFT code and BoltzTraP2 26.3.1"}, "notes": ["A carrier's mass is the harmonic mean over directions.", "The distance to the next band is the least at one k-point, among the states within 0.1 eV of the edge.", "A density-of-states mass is that of one band with both spins which would hold as many carriers.", "The moments are held in their order, which a real crystal may have lost at 300 K. Another order, even of nearly the same energy, can halve or double a heavy mass.", "Values are capped at 50 mₑ. A heavier mass is only rough, and the interpolation's noise can make it far too light.", "In reality an actinide's 5f bands are much changed by spin–orbit coupling and by correlation, which are left out, so the figures for any edge that is made of them are only a rough guide.", "Coordinates of k are in the reciprocal axes of the conventional cell.", "The remaining notes are on the crystal's structure and ground state.", "A partly filled 5f shell has several states in r²SCAN, and a calculation can end in one that is up to 0.1 eV per atom above the lowest, with another gap and another ranking of the magnetic orders. An order of the 5f electrons can distort a crystal far more here than it really does: in our tests it strained a cubic one by 3.5%.", "r²SCAN puts the filled 5f levels of plutonium too high and the empty ones too low, so the real gap may be much wider than r²SCAN's.", "With spin–orbit coupling a gap in r²SCAN+rVV10 is usually too narrow, so it needn't be nearer the real one than the gap without.", "r²SCAN+rVV10 can choose the wrong magnetic order, or give one to a crystal that really has none."], "caution": "Some of these results are doubtful; see the notes after them.", "structure": {"cell": {"a": 6.565, "b": 6.762, "c": 9.338, "alpha": 89.41, "beta": 71.04, "gamma": 83.78}, "sites": [["Cs", "2i", 0.2374, 0.2513, 0.0595], ["Pu", "2i", 0.2673, 0.2913, 0.5473], ["Ge", "2i", 0.2838, 0.7496, 0.3305], ["S", "2i", 0.0776, 0.7227, 0.5696], ["S", "2i", 0.0799, 0.7668, 0.1851], ["S", "2i", 0.4731, 0.5172, 0.7149], ["S", "2i", 0.4902, 0.9926, 0.3097]], "relaxed_in": "r²SCAN+rVV10", "starting_structure": "a calculated one from the Alexandria database"}, "values": {"electron_mass_mₑ": 13, "electron_masses_by_direction_mₑ": {"at 8° from [1−10]": 4.8, "at 6° from [110]": 37, "normal to the ab plane": "over 50"}, "electron_density_of_states_mass_mₑ": 9.1, "effective_density_of_conduction_states_at_300_K_per_cm3": 6.9e+20, "conduction_bottom_at": "Γ", "distance_to_the_next_conduction_band_of_its_spin_eV": 0.08, "distance_to_the_conduction_bottom_of_the_other_spin_eV": 1.11, "hole_mass_mₑ": 37, "hole_masses_by_direction_mₑ": {"at 7° from the normal to the ac plane": 16, "at 7° from a": "over 50", "normal to the ab plane": "over 50"}, "hole_density_of_states_mass_mₑ": 10, "effective_density_of_valence_states_at_300_K_per_cm3": 8e+20, "valence_top_at": "zone-boundary point k = (0.5, 0, 0)", "distance_to_the_next_valence_band_of_its_spin_eV": 0.02, "distance_to_the_valence_top_of_the_other_spin_eV": 1.02}, "ground_state": {"method": "r²SCAN+rVV10", "program": "dft", "energy_above_hull_meV_per_atom": 0, "magnetic_order": "ferromagnetic", "kind_of_order_is_decided_in_this_method": false}, "notes_on_the_results": {"notes": ["Electrons, whose edge lies at Γ: 4.79 mₑ at 8° from [1−10], 36.8 at 6° from [110] and 2600 normal to the ab plane, with a harmonic mean of 12.7. Their density-of-states mass, that of one band with both spins which would hold as many carriers as all their valleys do, is 9.14 mₑ. At the edge's own wavevector, the next band of its spin lies 0.26 eV higher. Among the states within 0.1 eV of the edge, that vertical distance falls to about 0.08 eV. The other spin's edge lies about 1.11 eV higher.", "Holes, whose edge lies at the zone-boundary point k = (0.5, 0, 0): 16.2 mₑ at 7° from the normal to the ac plane, 51 at 7° from a and 1300 normal to the ab plane, with a harmonic mean of 36.6. Their density-of-states mass, that of one band with both spins which would hold as many carriers as all their valleys do, is 10.1 mₑ. At the edge's own wavevector, the next band of its spin lies 0.13 eV lower. Among the states within 0.1 eV of the edge, that vertical distance falls to about 0.02 eV. The other spin's edge lies about 1.02 eV lower.", "HSE06 puts the valence top at Γ, so the holes' masses may differ from these.", "The gap of these bands, 0.82 eV, is well under HSE06's, 2.90, so their edges may be other states than the real ones, or have other shapes.", "The remaining notes are on the crystal's structure and ground state.", "The crystal's relaxation began in space group P2_1/m with 14 atoms in the primitive cell, and didn't keep that symmetry.", "The ground state's moments on plutonium are the spins alone, without the orbital moments that spin–orbit coupling brings. The real moments on plutonium, and their order, may be quite different, or they may vanish.", "The magnetic order is undecided, since an order that lay near or below parallel spins in rougher runs has no final run on this structure."], "on_the_method": {"known_error": "We have no test on magnets or on bands as narrow as its electrons' and holes', whose masses depend strongly on the functional, and whose real carriers often hop as small polarons."}}, "run_times": {"this_property": ["r²SCAN+rVV10 single point with band energies, 5 runs (14 atoms, 112 k-points, spin-polarised): from 74 s (bands at 1 k-point) to 4.8 min (bands at 74 k-points) on 16 vCPUs, summing to 17 min.", "BoltzTraP2, band interpolation and Boltzmann transport (14 atoms, 10 bands, 343 irreducible k-points): 4 s on 4 vCPUs (Intel Xeon).", "Together these used 4.5 vCPU-hours."]}}